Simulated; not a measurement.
{"formula": "Sr3CaCu4O8", "space_group": "Pmmm", "property": "refractive index and optical absorption", "method": {"name": "r²SCAN by independent particles, moved to HSE06's gap, without excitons, local fields, phonons or spin–orbit coupling", "program": "dft", "known_error": "We have no test on magnets, and in our tests on 54 other crystals with direct gaps over 1.2 eV, it missed the refractive index measured below the gap by 3% on average."}, "notes": ["The onsets share the error of HSE06's gap. In our tests on nine magnetic oxides of copper, HSE06's gap was always wider than the measured one, by 1.4 eV on average.", "The remaining notes are on the crystal's structure and ground state.", "r²SCAN can choose the wrong magnetic order, or give one to a crystal that really has none."], "caution": "Some of these results are doubtful; see the notes after them.", "structure": {"cell": {"a": 3.372, "b": 3.901, "c": 15.558}, "sites": [["Sr", "1a", 0, 0, 0], ["Sr", "2q", 0, 0, 0.2527], ["Ca", "1c", 0, 0, 0.5], ["Cu", "2t", 0.5, 0.5, 0.1262], ["Cu", "2t", 0.5, 0.5, 0.3777], ["O", "1f", 0.5, 0.5, 0], ["O", "1h", 0.5, 0.5, 0.5], ["O", "2s", 0.5, 0, 0.1266], ["O", "2s", 0.5, 0, 0.3818], ["O", "2t", 0.5, 0.5, 0.2524]], "relaxed_in": "r²SCAN", "starting_structure": "a calculated one from the Materials Project"}, "values": {"refractive_index_at_long_wavelengths": 2.5, "electronic_permittivity": 6.24, "refractive_index_at_589_nm": 2.9, "refractive_index_at_589_nm_by_polarisation": {"along a": 1.99, "along b": 3.26, "along c": 3.26}, "birefringence_at_long_wavelengths": 0.805, "birefringence_at_589_nm": 1.28, "abbe_number": null, "onset_of_direct_absorption_at_1_per_μm_eV": 2.74, "onset_above_band_gap_eV": 0.56, "onset_of_direct_absorption_at_10_per_μm_eV": 2.9, "direct_absorption_at_589_nm_per_μm": 0, "efficiency_of_an_ideal_solar_cell_0.5_μm_thick_by_direct_absorption_percent": 6.5}, "ground_state": {"method": "r²SCAN", "program": "dft", "energy_above_hull_meV_per_atom": 17, "magnetic_order": "antiferromagnetic"}, "notes_on_the_results": {"notes": ["Every transition is moved up by 1.80 eV, which makes the least direct gap 2.65 eV, as in HSE06. The band gap in HSE06 is 2.18 eV, and without phonons nothing is absorbed between the two.", "The transition across r²SCAN's least direct gap is forbidden or nearly so: its Kane energy 2|p|²/m is under 0.01 eV. No transition at that point up to 3.0 eV higher has a mean Kane energy of 1 eV.", "Some polarisation reaches 1 per μm at 2.69 eV, and at 2.97 eV all of them do, a spread of 0.28 eV. By axis, it is first reached at 2.97 eV along a, 2.79 eV along b and 2.69 eV along c.", "Up to 10 eV, the mean ε₂, smoothed, has peaks of 24 at 3.1 eV, 2.7 at 4.4 eV and 3.4 at 5.9 eV.", "The mean index rises by 0.5923 from 656 to 486 nm, for an Abbe number of 3.2, which doesn't count, since the crystal absorbs at or near those wavelengths.", "Sunlight (AM1.5G) offers 11.0 mA/cm² above the band gap of 2.18 eV, of which a film 500 nm thick on a mirror, with no reflection at its front, absorbs 3.8 by direct transitions. With only the radiative loss of a perfect absorber with that gap, a film's efficiency would be 6.5%. That is as uncertain as the absorption near the edge.", "The shift exceeds the gap that it corrects, so the strength of the absorption near the edge is uncertain. Where that absorption is strong, the index is uncertain too, even at long wavelengths. In a magnet one shift for all transitions is crude, and those within an ion's own shell, which colour many such crystals, are missing.", "The remaining notes are on the crystal's structure and ground state.", "Without a U, the gap in r²SCAN of a compound with moments on an open d shell can be several times too narrow."]}, "run_times": {"this_property": ["HSE06 single point with band energies (32 atoms, 16 k-points, bands at 9 k-points, spin-polarised): 1.9 min on 16 vCPUs (AMD EPYC).", "r²SCAN single point with independent-particle optics, 2 runs (32 atoms, 96 k-points, spin-polarised): 40 s (1 k-point for the optics, 81 empty bands) and 50 min (131 empty bands) on 16 vCPUs (AMD EPYC).", "Together these used 14 vCPU-hours."]}}